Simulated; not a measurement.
{"formula": "AgSb2S4", "space_group": "C2/c", "property": "Bader charges", "method": {"name": "r²SCAN, with Bader's analysis of the density", "program": "our DFT code", "known_error": "In our tests on over 100 crystals, our DFT code's and VASP's mean charges of an element differed by 0.01 e in the median, and by about 0.3 e at most, in perchlorates, where our DFT code's match a calculation with all the electrons."}, "notes": ["Sites are numbered by element in the order of the structure's list, and are given only where an element's atoms differ by 0.05 e or more.", "A Bader charge is not an oxidation state: in a salt it's usually smaller, and in an alloy it also counts how the atoms share the space.", "Our own script averages the atoms' charges, and gives any maximum of the density on a bond between two like atoms of a non-metal or metalloid to those atoms.", "Electrons between the atoms, as in an electride, count as an atom's unless the density has a maximum there.", "The values leave out spin–orbit coupling."], "values": {"mean_charges_e": {"Ag": 0.51, "Sb": 1.37, "S": -0.81}, "charges_of_unlike_sites_e": {"Sb1": 1.3, "Sb2": 1.56, "Sb3": 1.31, "Sb4": 1.32}, "mean_basin_volumes_Å3": {"Ag": 22.8, "Sb": 19.4, "S": 27.3}}, "structure": {"cell": {"a": 13.497, "b": 7.881, "c": 13.573, "beta": 108.96}, "sites": [["Ag", "8f", 0.1862, 0.2433, 0.3122], ["Sb", "4a", 0, 0, 0], ["Sb", "4b", 0, 0.5, 0], ["Sb", "4c", 0.25, 0.25, 0], ["Sb", "4e", 0, 0.7432, 0.25], ["S", "8f", 0.1161, 0.2635, 0.6172], ["S", "8f", 0.1171, 0.0242, 0.8679], ["S", "8f", 0.1161, 0.2635, 0.1167], ["S", "8f", 0.1255, 0.4925, 0.3928]], "relaxed_in": "r²SCAN", "starting_structure": "a calculated one from the Alexandria database"}, "ground_state": {"method": "r²SCAN", "program": "our DFT code", "energy_above_hull_meV_per_atom": 81, "magnetic_order": "none"}, "notes_on_the_results": {"notes": ["The remaining notes are on the crystal's structure and ground state.", "The ground state's Fermi level lies about 0.6 eV below a gap of about 0.7 eV, with 4 holes between them for every 28 atoms."]}, "run_times": {"this_property": ["Our DFT code, r²SCAN single point with Bader charges (28 atoms, 192 k-points): 56 s on 16 vCPUs (Intel Xeon)."]}}